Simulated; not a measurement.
{"formula": "Sr2AgSi", "space_group": "P2_1/m", "property": "Bader charges", "method": {"name": "r²SCAN, with Bader's analysis of the density", "program": "our DFT code", "known_error": "In our tests on over 100 crystals, our DFT code's and VASP's mean charges of an element differed by 0.01 e in the median, and by about 0.3 e at most, in perchlorates, where our DFT code's match a calculation with all the electrons."}, "notes": ["A Bader charge is not an oxidation state: in a salt it's usually smaller, and in an alloy it also counts how the atoms share the space.", "Our own script averages the atoms' charges, and gives any maximum of the density on a bond between two like atoms of a non-metal or metalloid to those atoms.", "Electrons between the atoms, as in an electride, count as an atom's unless the density has a maximum there."], "values": {"mean_charges_e": {"Sr": 1.32, "Ag": -1.1, "Si": -1.53}, "mean_basin_volumes_Å3": {"Sr": 22.6, "Ag": 35.9, "Si": 39.4}}, "structure": {"cell": {"a": 6.211, "b": 4.633, "c": 8.878, "beta": 109.16}, "sites": [["Sr", "2e", 0.2066, 0.25, 0.4318], ["Sr", "2e", 0.7154, 0.25, 0.926], ["Ag", "2e", 0.6727, 0.25, 0.2736], ["Si", "2e", 0.1569, 0.25, 0.7852]], "relaxed_in": "r²SCAN", "starting_structure": "a calculated one from the Alexandria database"}, "ground_state": {"method": "r²SCAN", "program": "our DFT code", "energy_above_hull_meV_per_atom": 57, "magnetic_order": "none"}, "run_times": {"this_property": ["Our DFT code, r²SCAN single point with Bader charges (8 atoms, 378 k-points): 9 s on 16 vCPUs (AMD EPYC)."]}}